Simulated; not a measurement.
{"formula": "Cs2Ag2US4", "space_group": "C2/m", "property": "band gap", "method": {"name": "HSE06, without phonons or spin–orbit coupling", "program": "dft", "known_error": "We have no test on such magnets, and in our tests on four magnetic dioxides of actinides HSE06 missed the measured gap by 0.3 eV on average."}, "notes": ["HSE06 with spin–orbit coupling isn't set up here for magnets.", "Spin–orbit coupling, which is left out, splits a partly filled f shell, and may change this gap markedly.", "The remaining notes are on the crystal's structure and ground state.", "A partly filled 5f shell has several states in r²SCAN, and a calculation can end in one that is up to 0.1 eV per atom above the lowest, with another gap and another ranking of the magnetic orders.", "The ground state's moments on uranium are the spins alone, without the orbital moments that spin–orbit coupling brings. The real moments on uranium, and their order, may be quite different, or they may vanish.", "r²SCAN puts the filled 5f levels of uranium too high and the empty ones too low, so the real gap may be much wider than r²SCAN's.", "The ground state's two gaps alone don't show whether spin–orbit coupling has inverted the bands.", "r²SCAN+rVV10 can choose the wrong magnetic order, or give one to a crystal that really has none."], "caution": "The crystal's structure or ground state is in some doubt; see the notes after the results.", "values": {"band_gap_eV": 2.26, "gap_type": "direct", "valence_top_at": "Γ", "conduction_bottom_at": "Γ", "least_direct_gap_eV": 2.26, "band_gap_with_spin_orbit_eV": null}, "structure": {"cell": {"a": 15.088, "b": 4.162, "c": 8.122, "beta": 108.73}, "sites": [["Cs", "4i", 0.1369, 0, 0.5658], ["Ag", "4i", 0.3199, 0, 0.0207], ["U", "2a", 0, 0, 0], ["S", "4i", 0.1869, 0, 0.1727], ["S", "4i", 0.4874, 0, 0.2191]], "relaxed_in": "r²SCAN+rVV10", "starting_structure": "a calculated one from the Alexandria database"}, "ground_state": {"method": "r²SCAN+rVV10", "program": "dft", "energy_above_hull_meV_per_atom": 0, "band_gap_eV": 0.66, "band_gap_with_spin_orbit_eV": 0.43, "magnetic_order": "ferromagnetic", "kind_of_order_is_decided_in_this_method": false}, "notes_on_the_results": {"notes": ["Both edges belong to the majority spin.", "The remaining notes are on the crystal's structure and ground state.", "The magnetic order is undecided, since the lowest states are too close to rank with confidence.", "The magnetic order is in doubt, since the runs that ranked the orders may have filled the orbitals differently."]}, "run_times": {"this_property": ["HSE06 single point with band energies, with its SCF unconverged, 2 runs (9 atoms, 36 k-points, bands at 3 k-points, spin-polarised): 69 to 87 s each on 16 vCPUs (Intel Xeon).", "PBEsol+U single point, 2 runs (9 atoms, 12 k-points, spin-polarised): 8 to 50 s each on 4 vCPUs (Intel Xeon).", "PBEsol+U search for the lowest filling of the orbitals (9 atoms, 12 k-points, spin-polarised, light settings): 86 s on 4 vCPUs (Intel Xeon).", "HSE06 single point with band energies (9 atoms, 36 k-points, bands at 3 k-points, spin-polarised): 8.4 min on 16 vCPUs (Intel Xeon).", "Together these used 3.1 vCPU-hours."]}}